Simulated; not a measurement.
{"formula": "K2NdAcO4", "space_group": "P2/m", "property": "relaxed structure and formation energy", "method": {"name": "r²SCAN", "program": "our DFT code", "known_error": "On compounds of trivalent lanthanides with 4f in the core in our tests, it missed measured volumes by 1.5% and five formation enthalpies by 0.1 eV per atom on average."}, "notes": ["A learned potential took the relaxation's first steps, and DFT finished it. No distortion of lower symmetry was looked for, except any that an order of spins or orbitals brings, so the crystal may be unstable against one.", "The values with spin–orbit coupling rest on a further run, with no atom moved. All the others leave it out. In our tests on six compounds, our DFT code and VASP differed by 0.01 eV per atom on average in the coupling's effect on the formation energy.", "The hull is built from a list of measured and predicted phases of these elements, in the same method. Most of those were relaxed by a learned potential and then loosely by DFT, which in a few left the potential's cell as it was.", "A label such as K1 counts that element's sites, in the structure's order.", "The formation energy is relative to bcc K, double hcp Nd, fcc Ac and O₂ molecules.", "Our list of phases has no other structure of this formula, so none was compared.", "Nd is calculated as trivalent, with its 4f electrons held in the core, so their moment and levels are left out. Its PAW file is pslibrary's, regenerated with an added f projector that was set by agreement with VASP.", "Holding 4f in the core leaves false steps in formation energy from one lanthanide to the next. In our tests against measurement, and relative to La₂O₃, the sesquioxides in plain r²SCAN are bound too weakly by 0.4 eV for each Pr, 0.25 for Nd and 0.1 for Sm, and too strongly by up to 0.1 for Tb to Er and 0.2 for Tm. Gd's and Lu's, with 4f in the valence, are 0.15 and 0.2 too weak on that scale. The steps are smaller in alloys. The energy above the hull mostly cancels these steps. A frozen 4f shell overstates the lanthanides' contraction. In our r²SCAN tests against measured cells, insulators' volumes were typically 2% too large with Pr or Nd and 1 to 2% too small with Dy to Tm, against 0.5% too large with Y, La or Lu.", "Actinium has no stable isotope, so this crystal is radioactive.", "The gap in r²SCAN is usually too narrow, but the 4f levels that are left out, above all Pr's and Tb's, can really lie inside a wide gap, and make the real one narrower still.", "With spin–orbit coupling a gap in r²SCAN is usually too narrow, so it needn't be nearer the real one than the gap without.", "Its values with spin–orbit coupling are our DFT code's without it, plus the changes that VASP finds in r²SCAN, since our DFT code can't add it with our PAW files that hold 4f electrons in the core."], "values": {"formation_energy_eV_per_atom": -2.793, "energy_above_hull_meV_per_atom": 11, "band_gap_eV": 3.78, "gap_is_direct": false, "least_direct_gap_eV": 3.8, "density_g_per_cm3": 5.63, "volume_Å3_per_atom": 18.93, "magnetic_order_without_4f_moments": "none", "formation_energy_with_spin_orbit_eV_per_atom": -2.782, "band_gap_with_spin_orbit_eV": 3.57, "least_direct_gap_with_spin_orbit_eV": 3.57, "dimensions_of_bonding": 3, "is_polar": false, "nearest_neighbours_Å": {"Nd–O": 2.42, "Ac–O": 2.52, "K–O": 2.84}, "neighbours": {"K1": "6 O (2 at 2.84 and 4 at 2.85 Å) [KO₆ octahedron, angles 79 to 101°]", "K2": "6 O (4 at 2.91 and 2 at 2.94 Å) [KO₆ octahedron, angles 80 to 100°]", "Nd": "6 O (2 at 2.42 and 4 at 2.45 Å) [NdO₆ octahedron, angles 81 to 99°]", "Ac": "6 O (4 at 2.52 and 2 at 2.53 Å) [AcO₆ octahedron, angles 80 to 100°]", "O1": "2 Nd at 2.45 Å, 1 Ac at 2.53 Å and 3 K (1 at 2.84 and 2 at 2.91 Å)", "O2": "1 Nd at 2.42 Å, 2 Ac at 2.52 Å and 3 K (2 at 2.85 and 1 at 2.94 Å)"}, "shortest_distances_of_other_pairs_Å": {"K–K": 3.73, "Nd–Nd": 3.73, "Ac–Ac": 3.73, "Nd–Ac": 3.74, "K–Nd": 3.8, "K–Ac": 3.8}, "lowest_mixture_of_other_formulas": [{"formula": "KAcO2", "space_group": "R-3m", "share_of_atoms": 0.5, "formation_energy_eV_per_atom": -2.775, "structure_is_by_analogy": true}, {"formula": "KNdO2", "space_group": "R-3m", "share_of_atoms": 0.5, "formation_energy_eV_per_atom": -2.833, "structure_is_from": "the Materials Project"}], "energy_above_that_mixture_meV_per_atom": 11}, "structure": {"cell": {"a": 6.487, "b": 3.734, "c": 6.617, "beta": 109.09}, "sites": [["K", "1a", 0, 0, 0], ["K", "1e", 0.5, 0.5, 0], ["Nd", "1f", 0, 0.5, 0.5], ["Ac", "1g", 0.5, 0, 0.5], ["O", "2m", 0.2223, 0, 0.6942], ["O", "2n", 0.2561, 0.5, 0.3037]], "relaxed_in": "r²SCAN", "before_relaxation": {"source": "a calculated one from the Alexandria database", "space_group": "P2/m", "cell": {"a": 6.514, "b": 3.751, "c": 6.696, "beta": 108.93}, "sites": [["K", "1a", 0, 0, 0], ["K", "1e", 0.5, 0.5, 0], ["Nd", "1f", 0, 0.5, 0.5], ["Ac", "1g", 0.5, 0, 0.5], ["O", "2m", 0.222, 0, 0.6918], ["O", "2n", 0.2576, 0.5, 0.3061]]}}, "notes_on_the_results": {"notes": ["Through its 6 O, Nd shares edges with 2 Nd and 4 Ac. Through its 6 O, Ac shares edges with 4 Nd and 2 Ac. That count leaves out K.", "No moments survive from a start with parallel spins.", "The band gap is indirect, from the zone-boundary point k = (0.5, 0.5, −0.5) to Γ. The least direct gap lies at the zone-boundary point k = (0.5, 0.5, −0.5). Here k is in the reciprocal axes of the conventional cell.", "In VASP's r²SCAN, the gap with spin–orbit coupling is 3.59 eV, against 3.80 eV without it. Its band edges weren't searched for again with spin–orbit coupling, so its gap with that may be too wide."]}, "run_times": {"relaxation_and_ground_state": ["The learned potential PET-OMat, first guess at the structure, which DFT may not use (8 atoms): 7 s on 4 vCPUs (Intel Xeon).", "Our DFT code, r²SCAN single point, 2 runs (8 atoms): 23 s (54 k-points, spin-polarised) and 24 s (250 k-points) on 4 vCPUs (Intel Xeon).", "Our DFT code, r²SCAN relaxation (8 atoms, 54 k-points, 6 steps): 45 s on 4 vCPUs (Intel Xeon).", "Our DFT code, r²SCAN single point with band energies, 2 runs (8 atoms, 54 k-points): 17 s (bands at 36 k-points) and 28 s (bands at 136 k-points) on 4 vCPUs (Intel Xeon)."]}}